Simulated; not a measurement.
{"formula": "BaSn3As3", "space_group": "R-3", "property": "Bader charges", "method": {"name": "r²SCAN+rVV10, with Bader's analysis of the density", "program": "our DFT code", "known_error": "In our tests on over 100 crystals, our DFT code's and VASP's mean charges of an element differed by 0.01 e in the median, and by about 0.3 e at most, in perchlorates, where our DFT code's match a calculation with all the electrons."}, "notes": ["A Bader charge is not an oxidation state: in a salt it's usually smaller, and in an alloy it also counts how the atoms share the space.", "Our own script averages the atoms' charges, and gives any maximum of the density on a bond between two like atoms of a non-metal or metalloid to those atoms.", "Electrons between the atoms, as in an electride, count as an atom's unless the density has a maximum there.", "The values leave out spin–orbit coupling."], "values": {"mean_charges_e": {"Ba": 1.32, "Sn": 0.54, "As": -0.98}, "mean_basin_volumes_Å3": {"Ba": 28.6, "Sn": 28.3, "As": 33.6}}, "structure": {"cell": {"a": 6.989, "c": 30.48}, "sites": [["Ba", "6c", 0, 0, 0.1668], ["Sn", "18f", 0.0005, 0.339, 0.3805], ["As", "18f", 0.0005, 0.3261, 0.574]], "relaxed_in": "r²SCAN+rVV10", "starting_structure": "a calculated one from the Alexandria database"}, "ground_state": {"method": "r²SCAN+rVV10", "program": "our DFT code", "energy_above_hull_meV_per_atom": 81, "magnetic_order": "none"}, "run_times": {"this_property": ["Our DFT code, r²SCAN+rVV10 single point with Bader charges (14 atoms, 196 k-points): 26 s on 16 vCPUs (Intel Xeon)."]}}